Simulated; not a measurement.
{"material": "amorphous HfO₂", "defect": "Tl in place of Hf", "method": "These results are calculated by density functional theory, in the hybrid HSE06 unless a key names another functional. The film is modelled by 6 periodic cells, with no surface, which were chosen from 12 for a low energy and a wide gap. First the learned potential PET-MAD-S 1.6 quenched them from the melt at about 70 K/ps, with springs to keep hot anions from pairing. r²SCAN then aged each by keeping whichever of over 100 local disturbances lowered it, and r²SCAN+rVV10 relaxed it to zero stress. Plain r²SCAN then relaxed its atoms once more. Each site is a random Hf atom of a cell. The film only relaxes about the defect, and isn't melted or annealed with it, so an impurity that was there during growth may be bonded otherwise. Our plane-wave PAW DFT code relaxed each charge at fixed volume and spin, first in r²SCAN (500 eV) from distorted starts and from the neighbouring charges' structures, and then in HSE06 (450 eV) from the best of those, at Γ. Spin–orbit coupling and zero-point motion are left out. Charged cells have Kumagai and Oba's correction, and vertical levels that of Gake et al., both in our own code, with the film's dielectric constants from perturbation theory in r²SCAN, at Γ in one to three of its cells.", "known_error": "In our tests, mostly on vacancies, H and main-group guests in oxides and nitrides, a site's thermodynamic level in HSE06 moved by 0.05 eV in VASP at the same structures (root mean square), by 0.2 in a cell four times as large, and by 0.2 with 60% more starts, which moved a mean of six sites by 0.1. Most hardly moved, and a few by 1 eV or more. Those starts moved HSE06's vertical levels by 0.4 eV, and formation energies in both HSE06 and r²SCAN by 0.2, apart from two sites in Si₃N₄. Where we compared them, HSE06's gaps of such cells lay from about 1.5 eV under measured ones (SiO₂ and AlN) to about 1 over (Nb₂O₅), so whether a level near an edge is in a real film's gap isn't settled.", "check_against_measurements": "In HSE06, eleven vertical levels in amorphous oxides were 0.9 eV from measured absorption, photoemission and detrapping energies (root mean square), which misses our bar of 0.6, though an absorption also has the attraction that these leave out. The error in a change was 1.2 eV, against 2.1 for predicting none. HSE06's thermodynamic levels in two silicate glasses failed against redox potentials in melts: under 80% of pairs were in order, and changes were worse than predicting none. A melt compensates each charge and these cells don't, and the errors follow the defect's charge, by about 1 eV for each unit.", "definitions": "A level is the Fermi level at which two relaxed charges are equal in energy, whatever barrier lies between them. A vertical level keeps the atoms of its first charge, and has no attraction between electron and hole. Each method's edges are its own highest filled and lowest empty levels of the same cell with nothing added. They can be tail states, and they and the film's own traps can lie on the miscoordinated atoms that a fast quench leaves. U is the level at which a charge gains an electron less that at which it loses one. It is given only at sites where every carrier is on or beside the defect, and the spin on the Tl changes in both steps with no bond between anions made or broken, so its mean needn't be the difference of the mean levels. A carrier counts as spread if under about half of it lies in a sphere of 15 atoms' volume. So small a cell can't hold a shallow, hydrogen-like state. A state with no unpaired electron is spin-restricted. Each method has its own state of each charge, which is the lowest that it found, except that one with a spread carrier has to be 0.7 eV lower to count, and one with a carrier trapped elsewhere 0.5 eV. Charges that weren't tried can be lower, as the film itself can trap further carriers. A bond is any contact within 0.45 Å of the covalent radii's sum that no third atom bridges at over 80°. Formation energies have the Fermi level at the method's own valence edge, and exchange atoms with hcp Tl and hcp Hf. They leave out what the glass itself gained, where undoing the defect shows a gain. If the Tl held all the change, its formal valence would be the charge plus 4. An atom's spin or share is that in its Voronoi cell.", "charges_tried": ["0", "−1", "−2", "−3"], "site": "2 of 6", "place_angstrom": [10.06, 9.2, 4.92], "bonds_of_the_Hf_that_was_there_in_r2scan": "O at 2.04, O at 2.07, O at 2.10, O at 2.15, O at 2.17, O at 2.23, O at 2.36 Å", "the_host_cells_atoms_by_number_of_bonds_in_r2scan": {"Hf": {"6": 9, "7": 20, "8": 6, "9": 1}, "O": {"2": 1, "3": 37, "4": 32, "5": 2}}, "structure_before_relaxing_made_from_the_r2scan_host": {"lattice_angstrom": [[10.716, 0.198, -0.135], [0.195, 10.856, 0.181], [-0.131, 0.181, 10.721]], "positions_angstrom": {"Hf1": [1.67, 3.96, 5.41], "Hf2": [6.84, 9.04, 3.73], "Hf3": [1.4, 0.49, 5.13], "Hf4": [10.37, 1.7, 2.47], "Hf5": [6.75, 5.89, 2.44], "Hf6": [5.94, 1.47, 8.75], "Hf7": [9.3, 11.17, 10.78], "Hf8": [10.06, 5.91, 7.61], "Hf9": [9.34, 3.9, 4.69], "Hf10": [2.89, 4.46, 9.14], "Hf11": [5.9, 4.32, 7.35], "Hf12": [5.94, 4.17, 10.67], "Hf13": [2.96, 1.64, 7.52], "Hf14": [5.26, 6.97, 9.06], "Hf15": [3.14, 9.58, 9.57], "Hf16": [7.66, 6.71, 5.67], "Hf17": [6.6, 9.41, 0.5], "Hf18": [2.44, 4.19, 1.81], "Hf19": [4.82, 9.37, 6.46], "Hf20": [9.97, 4.2, 0.06], "Hf21": [1.61, 8.99, 2.24], "Hf22": [10.19, 6.52, 2.88], "Hf23": [7.77, 9.19, 8.01], "Hf24": [6.88, 1.93, 2.2], "Hf25": [0.23, 10.12, 8.13], "Hf26": [4.4, 6.13, 4.87], "Hf27": [4.11, 7.13, 1.28], "Hf28": [2.0, 7.46, 6.84], "Hf29": [1.72, 1.21, 0.14], "Hf30": [8.98, 7.84, 10.76], "Hf31": [9.47, 2.66, 7.6], "Hf32": [4.57, 2.64, 4.63], "Hf33": [1.31, 6.86, 10.36], "Hf34": [4.22, 10.75, 2.73], "Hf35": [7.54, 0.67, 5.51], "O36": [5.91, 6.32, 6.53], "O37": [1.08, 9.46, 6.24], "O38": [8.3, 10.36, 4.19], "O39": [10.89, 7.74, 1.1], "O40": [1.42, 5.94, 8.25], "O41": [3.9, 3.96, 0.49], "O42": [8.36, 4.91, 6.44], "O43": [4.77, 8.72, 10.52], "O44": [1.63, 2.27, 1.87], "O45": [2.92, 12.92, 5.52], "O46": [9.86, 4.17, 8.78], "O47": [5.77, 6.01, 0.48], "O48": [3.08, 4.05, 3.8], "O49": [10.38, 2.18, 0.23], "O50": [2.34, 2.45, 9.4], "O51": [8.77, 2.79, 3.06], "O52": [10.02, 6.48, 9.68], "O53": [5.26, 10.09, 4.49], "O54": [4.22, 5.5, 7.98], "O55": [8.57, 6.46, 1.55], "O56": [6.48, 1.84, 4.32], "O57": [3.57, 8.38, 7.98], "O58": [6.67, 10.97, 7.29], "O59": [7.33, 10.84, 9.79], "O60": [0.13, 5.08, 4.43], "O61": [7.0, 8.8, 5.87], "O62": [0.42, 2.4, 4.34], "O63": [8.83, 2.14, 5.75], "O64": [1.35, 4.74, 10.56], "O65": [10.68, 10.97, 4.02], "O66": [6.36, 8.0, 1.96], "O67": [7.37, 2.75, 7.96], "O68": [8.59, 9.35, 1.06], "O69": [3.64, 8.67, 2.54], "O70": [2.53, 3.62, 7.25], "O71": [4.54, 1.8, 2.78], "O72": [8.55, 0.98, 1.52], "O73": [10.65, 4.05, 6.44], "O74": [2.51, 5.83, 5.66], "O75": [3.22, 0.0, 0.67], "O76": [6.55, 5.36, 8.98], "O77": [4.63, 5.95, 2.85], "O78": [8.79, 7.82, 4.11], "O79": [1.26, 8.44, 8.75], "O80": [4.18, 0.38, 8.78], "O81": [0.54, 10.55, 1.32], "O82": [3.32, 10.74, 6.54], "O83": [2.19, -0.24, 3.37], "O84": [8.21, 5.38, 3.88], "O85": [5.37, 4.34, 5.25], "O86": [2.31, 6.24, 1.68], "O87": [6.34, 3.89, 2.11], "O88": [6.27, 7.04, 4.18], "O89": [4.9, 2.24, 6.76], "O90": [5.87, 8.63, 8.04], "O91": [10.81, 4.87, 1.8], "O92": [6.27, 1.91, 0.17], "O93": [0.72, 1.14, 7.0], "O94": [8.09, 4.01, 0.23], "O95": [6.27, 10.57, 2.16], "O96": [10.72, 7.36, 6.23], "O97": [2.37, 8.43, 0.4], "O98": [3.75, 7.97, 5.53], "O99": [9.25, 10.14, 6.7], "O100": [8.51, 7.34, 7.49], "O101": [0.61, 8.02, 3.7], "O102": [9.55, 9.42, 9.36], "O103": [4.92, 3.32, 8.99], "O104": [7.22, 8.08, 9.89], "O105": [3.35, 6.57, 10.04], "O106": [1.63, 10.9, 9.43], "O107": [9.58, 1.03, 8.72], "Tl108": [10.06, 9.2, 4.92]}}, "gap_in_hse06_ev": 5.43, "gap_in_r2scan_ev": 4.33, "levels": [{"charges": "0/−1", "above_valence_edge_in_hse06_ev": 0.73, "below_conduction_edge_in_hse06_ev": 4.7, "above_valence_edge_in_r2scan_ev": 0.13, "notes_on_hse06": ["Here the spin changes on the atoms beside the Tl, and hardly on the Tl itself."]}, {"charges": "−1/−2", "above_valence_edge_in_hse06_ev": 3.58, "below_conduction_edge_in_hse06_ev": 1.85, "above_valence_edge_in_r2scan_ev": 2.71}, {"charges": "−2/−3", "above_valence_edge_in_hse06_ev": 3.0, "below_conduction_edge_in_hse06_ev": 2.43, "above_valence_edge_in_r2scan_ev": 2.17}, {"charges": "−1/−3", "above_valence_edge_in_hse06_ev": 3.29, "below_conduction_edge_in_hse06_ev": 2.14, "above_valence_edge_in_r2scan_ev": 2.44}], "vertical_levels": [{"from_charge": "0", "to_charge": "−1", "above_valence_edge_in_hse06_ev": 2.89, "below_conduction_edge_in_hse06_ev": 2.55}, {"from_charge": "−1", "to_charge": "−2", "above_valence_edge_in_hse06_ev": 4.94, "below_conduction_edge_in_hse06_ev": 0.5}, {"from_charge": "−2", "to_charge": "−1", "above_valence_edge_in_hse06_ev": 2.25, "below_conduction_edge_in_hse06_ev": 3.19}, {"from_charge": "−2", "to_charge": "−3", "above_valence_edge_in_hse06_ev": 4.3, "below_conduction_edge_in_hse06_ev": 1.14}, {"from_charge": "−3", "to_charge": "−2", "above_valence_edge_in_hse06_ev": 1.8, "below_conduction_edge_in_hse06_ev": 3.64}], "u_by_charge_in_hse06_ev": {"−2": -0.59}, "states_in_hse06": [{"charge": "0", "unpaired_electrons": 1, "carriers": "on or beside the defect", "lowest_of_the_charges_tried_at_fermi_levels": "below 0.73 eV", "formation_energy_in_r2scan_ev": 10.4, "bonds_of_the_added_Tl": "O at 2.08, O at 2.16, O at 2.21, O at 2.29, O at 2.40, O at 2.42 Å", "atoms_with_most_spin": [{"atom": "O96", "spin": 0.72, "from_the_added_atom_angstrom": 2.6, "bonds": "Hf at 2.12, Hf at 2.38 Å"}, {"atom": "O100", "spin": 0.17, "from_the_added_atom_angstrom": 3.6, "bonds": "Hf at 2.10, Hf at 2.12, Hf at 2.17 Å"}, {"atom": "O60", "spin": 0.14, "from_the_added_atom_angstrom": 4.1, "bonds": "Hf at 2.02, Hf at 2.11, Hf at 2.12 Å"}], "other_minima": [{"uncorrected_energy_over_this_in_hse06_ev": 0.28, "unpaired_electrons": 1}, {"uncorrected_energy_over_this_in_hse06_ev": 0.66, "unpaired_electrons": 1}], "unpaired_electrons_tried_in_either_method": [1], "starts": {"HSE06": 3, "r²SCAN": 9}, "largest_force_ev_per_angstrom": 0.035, "relaxed_positions_of_atoms_that_moved_over_0.15_angstrom": {"Hf8": [10.02, 5.75, 7.69], "Hf11": [6.09, 4.4, 7.34], "Hf16": [7.85, 6.79, 5.61], "Hf19": [4.83, 9.54, 6.53], "Hf26": [4.53, 6.21, 4.97], "Hf28": [2.13, 7.55, 6.89], "O36": [6.09, 6.32, 6.49], "O37": [0.99, 9.29, 6.29], "O38": [8.08, 10.62, 4.06], "O46": [9.76, 4.06, 8.79], "O56": [6.45, 1.99, 4.4], "O58": [6.54, 10.9, 7.24], "O61": [7.21, 8.83, 5.83], "O65": [10.66, 11.14, 3.92], "O67": [7.38, 2.61, 7.85], "O78": [8.72, 7.93, 3.83], "O82": [3.17, 10.7, 6.57], "O85": [5.25, 4.34, 5.36], "O89": [4.8, 2.1, 6.78], "O96": [10.21, 6.91, 5.93], "O99": [9.18, 10.35, 6.81], "O100": [8.68, 7.38, 7.53], "O101": [0.71, 7.91, 3.61], "O106": [1.7, 10.95, 9.3], "Tl108": [9.97, 9.29, 4.8]}}, {"charge": "−1", "unpaired_electrons": 0, "lowest_of_the_charges_tried_at_fermi_levels": "above 0.73 eV and below 3.29 eV", "formation_energy_in_r2scan_ev": 10.53, "correction_included_in_hse06_ev": 0.19, "bonds_of_the_added_Tl": "O at 2.08, O at 2.19, O at 2.23, O at 2.27, O at 2.36, O at 2.50, O at 2.55 Å", "unpaired_electrons_tried_in_either_method": [0], "starts": {"HSE06": 1, "r²SCAN": 9}, "largest_force_ev_per_angstrom": 0.032, "relaxed_positions_of_atoms_that_moved_over_0.15_angstrom": {"O38": [8.1, 10.56, 4.09], "O96": [10.82, 7.22, 6.29], "O99": [9.17, 10.31, 6.8], "O101": [0.73, 7.89, 3.61]}}, {"charge": "−2", "unpaired_electrons": 1, "carriers": "on or beside the defect", "formation_energy_in_r2scan_ev": 13.24, "correction_included_in_hse06_ev": 0.53, "bonds_of_the_added_Tl": "O at 2.25, O at 2.34, O at 2.36, O at 2.38, O at 2.55 Å", "atoms_with_most_spin": [{"atom": "Tl108", "spin": 0.41}, {"atom": "O78", "spin": 0.16, "from_the_added_atom_angstrom": 2.2, "bonds": "Hf at 2.21, Tl at 2.25, Hf at 2.26, Hf at 2.31 Å"}], "unpaired_electrons_tried_in_either_method": [1], "starts": {"HSE06": 1, "r²SCAN": 12}, "largest_force_ev_per_angstrom": 0.023, "relaxed_positions_of_atoms_that_moved_over_0.15_angstrom": {"Hf4": [10.33, 1.86, 2.46], "O37": [1.15, 9.49, 6.39], "O38": [8.0, 10.76, 3.95], "O55": [8.64, 6.32, 1.46], "O56": [6.43, 2.03, 4.47], "O58": [6.48, 10.93, 7.21], "O61": [7.23, 8.92, 5.77], "O62": [0.38, 2.55, 4.31], "O65": [10.7, 11.15, 3.87], "O78": [8.69, 7.75, 3.76], "O84": [8.02, 5.34, 3.97], "O85": [5.22, 4.36, 5.32], "O90": [5.91, 8.54, 7.91], "O96": [10.87, 7.17, 6.32], "O99": [9.13, 10.5, 6.96], "O101": [0.81, 7.87, 3.58], "O106": [1.74, 10.98, 9.26], "O107": [9.76, 1.09, 8.9]}}, {"charge": "−3", "unpaired_electrons": 0, "carriers": "on or beside the defect", "lowest_of_the_charges_tried_at_fermi_levels": "above 3.29 eV", "formation_energy_in_r2scan_ev": 15.4, "correction_included_in_hse06_ev": 1.04, "bonds_of_the_added_Tl": "O at 2.47, O at 2.48, O at 2.53, O at 2.53 Å", "unpaired_electrons_tried_in_either_method": [0, 2], "starts": {"HSE06": 1, "r²SCAN": 19}, "largest_force_ev_per_angstrom": 0.028, "relaxed_positions_of_atoms_that_moved_over_0.15_angstrom": {"Hf2": [6.89, 9.14, 3.58], "Hf4": [10.34, 1.98, 2.47], "Hf9": [9.21, 3.96, 4.76], "Hf22": [10.3, 6.56, 2.77], "Hf24": [6.86, 1.91, 2.37], "Hf32": [4.46, 2.63, 4.74], "O37": [1.18, 9.49, 6.43], "O38": [7.87, 10.89, 3.87], "O44": [1.76, 2.16, 1.88], "O45": [2.76, 12.9, 5.55], "O49": [10.45, 2.35, 0.35], "O51": [8.66, 2.88, 3.11], "O55": [8.7, 6.16, 1.33], "O56": [6.41, 2.08, 4.55], "O58": [6.46, 10.94, 7.2], "O60": [-0.11, 5.23, 4.49], "O61": [7.22, 8.99, 5.72], "O62": [0.34, 2.71, 4.29], "O65": [10.72, 11.28, 3.85], "O72": [8.52, 1.12, 1.46], "O75": [3.06, -0.06, 0.7], "O78": [8.52, 7.51, 3.52], "O81": [0.51, 10.49, 1.15], "O83": [2.21, -0.38, 3.45], "O84": [7.76, 5.22, 4.11], "O85": [5.13, 4.36, 5.38], "O88": [6.15, 7.26, 4.21], "O89": [4.76, 2.23, 6.86], "O90": [5.92, 8.54, 7.88], "O91": [10.89, 4.74, 1.86], "O94": [8.09, 3.83, 0.08], "O95": [6.12, 10.53, 2.03], "O96": [10.88, 7.14, 6.37], "O99": [9.11, 10.59, 7.03], "O101": [0.86, 7.81, 3.52], "O106": [1.77, 10.99, 9.21], "O107": [9.83, 1.12, 8.96], "Tl108": [9.94, 9.11, 4.88]}}]}